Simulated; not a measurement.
{"step": "MoCpCl2* → MoCpCl* + Cl*", "abbreviations": {"Cp": "cyclopentadienyl, C5H5"}, "face": "Mo(110)", "about": "Part of a network of reactions for the thermal atomic layer deposition of Mo on itself. The slab was cut from the crystal at rev-vdW-DF2's lattice (a = 3.149 Å), and is 6.7 Å thick, with its lowest 50% of atoms held. In rev-vdW-DF2's tests of this slab with Cl, CO and an adatom, a finer k-mesh than the energies' moved an energy of adsorption by up to 0.03 eV (1.5%), a wider cell (where the site was the same) by 0.02 eV (0.8%), and more held layers by 0.02 eV (0.9%), where the percentages are of those energies' mean size. ", "method": "Plane-wave PAW DFT in our DFT code. rev-vdW-DF2 made the structures and vibrations, from starts that learned potentials proposed, and r²SCAN+rVV10, optB88-vdW and RPBE are single points on those structures. optB88-vdW is close kin to rev-vdW-DF2, so their agreement shows little, and RPBE has no dispersion, so it binds large fragments too weakly. A star marks what is adsorbed. Each fragment is alone in its cell on a clean face, where a film that grows is crowded and rough. Energies are electronic, with no zero-point energy unless they say so. The slab is Mo64, with its lowest 32 atoms held, in a cell of 1.12 nm² by 25 Å, with a dipole correction. Its k-mesh is 2×2 shifted for structures and 3×3 for energies, which are extrapolated from a Gaussian smearing of 0.2 eV. Each energy had a search for lower electronic states. rev-vdW-DF2's also tested for a magnet, and the other methods have spin only where it found one. Wavenumbers are with the slab held still, so by the reduced mass the stretch of a bond to one of its atoms is too low, by up to about half where that atom is much the lighter. Reactants and products are each at their lowest found, and apart, from runs that aren't among those timed here. Atoms count as bonded within 1.22 times the sum of their covalent radii plus 0.1 Å, and hollows of different stacking aren't told apart.", "search": "The learned potential PET-MAD began 18 scans and 40 guesses with the bonds half made, and refined the lowest, which it also tried at 24 other places. Another learned potential climbed from 32 copies of the lowest tops. DFT tried 3 of the lowest paths, and a lower one may exist. Moves between sites and conformers are taken to be faster than the step. One calculator jumped between all these structures, which is the likely cause of any warning on its trajectory's energy.", "known_errors": ["Against 15 barriers of small molecules on Ru, Rh, Ir and NiAl, derived from measurements (three are those of functionals that match molecular beams, one of them RPBE), the mean absolute error was 0.41 eV (46% of the mean size) in rev-vdW-DF2, 0.50 (55%) in r²SCAN+rVV10, 0.35 (39%) in optB88-vdW and 0.16 (18%) in RPBE. On average rev-vdW-DF2 put the 7 from the gas 0.56 eV (77%) too low, the 5 splittings on the surface 0.29 eV (31%) too low and the 3 recombinations 0.28 eV (22%) too high. In rev-vdW-DF2, 29 differences between them of over 0.2 eV (0.87 on average) were 58% off, and 86% had the right sign. So rev-vdW-DF2 missed our pass mark (0.2 eV and 25%, with differences under 50% off and 85% right in sign). RPBE met it. Trends between faces are barely tested. No measured case had a halogen, a precursor or a large ligand, or was on Mo or a silicide.", "In all 26 whole reactions that were checked against tabulated enthalpies (of metal halides, carbonyls and RuO₄), all four methods put the way from the gaseous precursor to the film too far uphill, by a mean 1.6 to 1.9 eV a molecule (47% to 57% of the mean size). Their spread doesn't show this error, and how it's shared among the steps is unknown.", "A random 162 steps were searched again on PET-MAD alone, about three times as hard and from another seed. In rev-vdW-DF2 its top was over 0.1 eV lower (about 14% of a typical barrier) in 24, and that much higher in 11. Only 10 of the lower ones were converged saddles that lead to the products, and those were at most 0.5 eV lower.", "As a test of the program alone, VASP made r²SCAN+rVV10 single points on the same structures for 1099 steps of smaller fragments without spin. Its barriers differed from our DFT code's by a mean 0.004 eV (0.6% of their mean size), and by at most 0.03."], "outcome": "The top is a saddle that was converged on DFT's forces, with a negative curvature along its mode. DFT relaxations from its two sides gave the structures before and after it. Those could stop at 0.05 eV/Å, so either may be a shelf and no true minimum. The saddle's mode hardly changes the reacting Mo–Cl distance, so it's mainly another motion, such as a turn, a slide or an approach to the slab.", "top_above_the_reactants_eV": {"rev-vdW-DF2": 0.2, "r²SCAN+rVV10": 0.24, "optB88-vdW": 0.22, "RPBE": 0.19, "range": "0.05 eV, 24% of their mean size (0.04 eV without RPBE)"}, "reaction_energy_eV": {"rev-vdW-DF2": -0.79, "r²SCAN+rVV10": -0.75, "optB88-vdW": -0.67, "RPBE": -0.52, "range": "0.27 eV, 40% of their mean size (0.12 eV without RPBE)", "signs": "agree"}, "rates": {"about": "By transition-state theory, at kT/h over the highest in free energy of the top and the two sides, with no tunnelling, diffusion or count of equivalent paths. Where two fragments meet, a constant is per site, and is to be multiplied by both coverages. The adsorbate's atoms vibrate harmonically on a rigid slab, with imaginary modes and those under 50 cm⁻¹ raised to that, which understates the entropy of what is loosely bound.", "°C": [200, 300, 400], "forward": {"rev-vdW-DF2_zero_point_change_to_the_top_eV": -0.01, "rev-vdW-DF2_prefactor_over_the_top_at_300_°C_per_s": "9.7e+11", "log10_rate_constant_per_s": {"rev-vdW-DF2": [10.0, 10.3, 10.6], "r²SCAN+rVV10": [9.6, 10.0, 10.3], "optB88-vdW": [9.8, 10.1, 10.4], "RPBE": [10.1, 10.4, 10.6], "range": [0.5, 0.4, 0.3], "range_without_RPBE": [0.4, 0.3, 0.3]}}, "backward": {"rev-vdW-DF2_zero_point_change_to_the_top_eV": 0.09, "rev-vdW-DF2_prefactor_over_the_top_at_300_°C_per_s": "1.0e+13", "log10_rate_constant_per_s": {"rev-vdW-DF2": [1.5, 3.5, 4.9], "r²SCAN+rVV10": [1.5, 3.5, 4.9], "optB88-vdW": [2.5, 4.3, 5.6], "RPBE": [4.4, 5.9, 7.0], "range": [2.9, 2.4, 2.1], "range_without_RPBE": [1.0, 0.8, 0.7]}}}, "in_rev-vdW-DF2": {"apart": {"MoCpCl2*": "Mo to 4 Mo; Cl to 3 Mo (×2)", "MoCpCl*": "Mo to 4 Mo; C to 2 Mo (×2); C to 1 Mo (×3); Cl to 1 Mo", "Cl*": "Cl to 3 Mo"}, "along_the_path": {"before": {"eV_against_the_top_on_the_structures_mesh": -0.04, "parting_Mo1–Cl13_Å": 2.51, "bonded": "Mo to 4 Mo; C to 1 Mo; H to 1 Mo; Cl to 2 Mo; Cl to 3 Mo"}, "top": {"eV_against_the_top_on_the_structures_mesh": 0.0, "parting_Mo1–Cl13_Å": 2.58, "bonded": "Mo to 4 Mo; C to 1 Mo; H to 1 Mo; Cl to 2 Mo (×2)"}, "after": {"eV_against_the_top_on_the_structures_mesh": -0.35, "parting_Mo1–Cl13_Å": 3.9, "bonded": "Mo to 4 Mo; Cl to 3 Mo (×2)"}}, "at_the_top": {"bonds_to_the_slab_Å": {"Mo1–Mo(s)": [2.65, 2.66, 2.91, 3.02], "C8–Mo(s)": [2.48], "H9–Mo(s)": [2.12], "Cl12–Mo(s)": [2.56, 2.63], "Cl13–Mo(s)": [2.57, 2.78]}, "own_bonds_Å": {"Mo1–C2": 2.37, "Mo1–C4": 2.39, "C2–C4": 1.42, "Mo1–C6": 2.31, "C4–C6": 1.43, "Mo1–C8": 2.2, "C6–C8": 1.45, "Mo1–C10": 2.27, "C2–C10": 1.43, "C8–C10": 1.45, "Mo1–Cl12": 2.58, "Mo1–Cl13": 2.58}, "bader_charge_e": -0.97, "bader_charges_e": {"Mo1": 0.74, "C2": -0.11, "C4": -0.1, "C6": -0.14, "C8": -0.26, "C10": -0.14, "Cl12": -0.61, "Cl13": -0.62}, "work_function_eV": {"clean": 4.84, "with_it": 4.01}, "d_band_centre_of_the_bonded_atoms_when_clean_eV": -0.21, "largest_move_of_a_slab_atom_Å": 0.17, "wavenumbers_cm-1": "23 56 68 87 113 117 133 159 169 207 210 214 296 359 371 564 593 755 767 798 808 817 881 886 968 1017 1047 1079 1085 1197 1297 1334 1381 1401 2521 3122 3131 3138 3147", "structure_Å": "Mo1 0.00 0.00 2.10; C2 0.82 -0.01 4.33; H3 0.67 0.83 5.00; C4 -0.03 -1.13 4.20; H5 -0.96 -1.29 4.76; C6 0.46 -1.99 3.18; H7 0.07 -2.97 2.91; C8 1.65 -1.36 2.63; H9 2.45 -1.92 2.05; C10 1.88 -0.14 3.37; H11 2.72 0.53 3.23; Cl12 0.18 2.57 2.24; Cl13 -2.57 0.17 2.20; Mo(s) -1.78 1.24 0.00; Mo(s) -0.90 -1.38 0.03; Mo(s) 1.03 1.36 0.06; Mo(s) 1.78 -1.23 0.16; Mo(s) -0.04 3.91 0.07; Mo(s) -3.60 -1.26 0.05"}}, "doubts": ["Some of these results are doubtful; see the notes after them."], "notes_on_the_results": {"doubts": ["MoCpCl* has a ring that lies on the slab, and holds its Mo by only one carbon, so it's well on the way to splitting.", "On a rigid slab the saddle has no imaginary mode, so its lowest one is left out of the rates."]}, "run_times": ["a search for a fragment's poses with the learned potential PET-MAD (77 atoms): 757 s on 16 vCPUs (AMD EPYC).", "a search for a step's saddles with the learned potential PET-MAD (77 atoms): 944 s on 16 vCPUs (AMD EPYC).", "rev-vdW-DF2 search for a saddle and its ends in our DFT code, with the learned potential PET-MAD choosing the steps, 2 runs (77 atoms): 334 to 3,120 s each on 16 vCPUs (AMD EPYC).", "rev-vdW-DF2 relaxation of a slab in our DFT code (64 atoms): 29 s on 16 vCPUs (AMD EPYC).", "rev-vdW-DF2 single point on a slab in our DFT code, with a search for lower electronic states, 3 runs (64 to 77 atoms): 20 to 518 s each on 16 vCPUs (AMD EPYC).", "r²SCAN+rVV10 single point on a slab in our DFT code, with a search for lower electronic states, 2 runs (64 to 77 atoms): 166 to 648 s each on 16 vCPUs (AMD EPYC).", "optB88-vdW single point on a slab in our DFT code, with a search for lower electronic states, 2 runs (64 to 77 atoms): 41 to 90 s each on 16 vCPUs (AMD EPYC).", "RPBE single point on a slab in our DFT code, with a search for lower electronic states, 2 runs (64 to 77 atoms): 45 to 75 s each on 16 vCPUs (AMD EPYC).", "searches for saddles and their ends with a learned potential, and not DFT (77 atoms): 17 s on one shared H100.", "rev-vdW-DF2 force constants of an adsorbate by finite differences in our DFT code, 3 runs (77 atoms): 490 to 795 s each on 16 vCPUs (AMD EPYC)."]}